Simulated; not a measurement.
{"formula": "Mn6Ga29", "space_group": "P-1", "property": "relaxed structure and formation energy", "method": {"name": "r²SCAN", "program": "dft", "known_error": "On magnetic metals in our tests, it missed measured formation enthalpies by 0.08 eV per atom and volumes by 2% on average. Its competing phases and elements may have used any of our builds. Put on one zero, their energies agreed within 0.13 meV per atom in nine of ten, but about one magnetic run in fifty ended in another state."}, "notes": ["A learned potential took the relaxation's first steps, and DFT finished it. No distortion of lower symmetry was looked for, except any that an order of spins or orbitals brings, so the crystal may be unstable against one.", "The hull is built from a list of measured and predicted phases of these elements, in the same method. Most of those were relaxed by a learned potential and then loosely by DFT, which in a few left the potential's cell as it was.", "In our tests the cohesive energies of 22 transition metals missed by 0.4 eV per atom on average, and a compound carries its elements' errors in proportion.", "The states at the Fermi level are averaged over about 0.1 eV.", "A label such as Mn1 counts that element's sites, in the structure's order.", "The formation energy is relative to antiferromagnetic δ-Mn (lower in r²SCAN than its usual form) and α-Ga.", "Our list of phases has no other structure of this formula, so none was compared.", "r²SCAN can give a metal moments that are too large, or that the real one lacks, and can choose the wrong order."], "values": {"formation_energy_eV_per_atom": -0.069, "energy_above_hull_meV_per_atom": 51, "cohesive_energy_eV_per_atom": 2.97, "band_gap_eV": 0.0, "states_at_fermi_level_per_eV_per_atom": 0.18, "unenhanced_sommerfeld_coefficient_mJ_per_K2_per_mol_of_atoms": 0.42, "density_g_per_cm3": 6.7, "volume_Å3_per_atom": 16.65, "magnetic_order": "antiferromagnetic", "kind_of_order_is_decided_in_this_method": true, "net_moment_μB_per_formula_unit": 0.0, "dimensions_of_bonding": 3, "is_polar": false, "nearest_neighbours_Å": {"Ga–Ga": 2.38, "Mn–Ga": 2.38}, "neighbours": {"Mn1, Mn2, Mn5 and Mn6": "9 Ga at 2.38 to 2.69 Å", "Mn3 and Mn4": "9 Ga at 2.39 to 2.84 Å", "Ga1": "10 Ga at 2.61 to 3.40 Å and 1 Mn at 2.66 Å", "Ga2": "6 Ga (1 at 2.40 and 5 at 2.69 to 3.06 Å) and 2 Mn at 2.51 and 2.55 Å", "Ga3": "9 Ga at 2.44 to 3.24 Å and 2 Mn at 2.49 and 2.52 Å", "Ga4 and Ga8": "8 Ga (1 at 2.43 to 2.44 and 7 at 2.73 to 3.10 Å) and 2 Mn at 2.48 to 2.56 Å", "Ga5": "8 Ga at 2.39 to 3.14 Å and 1 Mn at 2.45 Å", "Ga6 and Ga24": "2 Mn (1 at 2.48 and 1 at 2.78 to 2.84 Å) and 7 Ga at 2.55 to 3.07 Å", "Ga7, Ga21, Ga27 and Ga28": "8 Ga at 2.41 to 3.25 Å and 2 Mn at 2.50 to 2.58 Å", "Ga9": "10 Ga (1 at 2.43 and 9 at 2.73 to 3.31 Å) and 2 Mn at 2.52 and 2.53 Å", "Ga10 and Ga20": "2 Mn at 2.39 to 2.48 Å and 6 Ga at 2.63 to 3.09 Å", "Ga11, Ga12, Ga13 and Ga16": "2 Mn at 2.38 to 2.41 Å (174 to 179° apart) and 10 Ga at 2.73 to 3.24 Å", "Ga14 and Ga19": "2 Mn at 2.40 to 2.44 Å (177 to 178° apart) and 9 Ga at 2.73 to 3.24 Å", "Ga15": "2 Mn at 2.41 and 2.44 Å (175° apart) and 7 Ga at 2.76 to 3.17 Å", "Ga17 and Ga18": "2 Mn at 2.41 to 2.43 Å (173 to 176° apart) and 8 Ga at 2.72 to 3.20 Å", "Ga22": "8 Ga at 2.41 to 3.29 Å and 2 Mn at 2.48 and 2.53 Å", "Ga23 and Ga25": "7 Ga at 2.41 to 3.09 Å and 2 Mn at 2.52 to 2.57 Å", "Ga26": "6 Ga at 2.38 to 2.93 Å and 1 Mn at 2.43 Å", "Ga29": "9 Ga at 2.64 to 3.29 Å and 1 Mn at 2.69 Å"}, "shortest_distances_of_other_pairs_Å": {"Mn–Mn": 3.09}, "lowest_mixture_of_other_formulas": [{"formula": "MnGa4", "space_group": "Im-3m", "share_of_atoms": 0.857, "formation_energy_eV_per_atom": -0.14, "structure_is_from": "the Materials Project"}, {"formula": "Ga", "share_of_atoms": 0.143}], "energy_above_that_mixture_meV_per_atom": 51}, "structure": {"cell": {"a": 6.241, "b": 9.999, "c": 18.687, "alpha": 90.68, "beta": 91.03, "gamma": 90.56}, "sites": [["Mn", "2i", 0.0018, 0.3361, 0.335], ["Mn", "2i", 0.0052, 0.6546, 0.0033], ["Mn", "2i", 0.0103, 0.3515, 0.6734], ["Mn", "2i", 0.4834, 0.1532, 0.8281], ["Mn", "2i", 0.497, 0.8452, 0.4948], ["Mn", "2i", 0.499, 0.1585, 0.1644], ["Ga", "2i", 0.0129, 0.0708, 0.3401], ["Ga", "2i", 0.0353, 0.4994, 0.5634], ["Ga", "2i", 0.0542, 0.5025, 0.8967], ["Ga", "2i", 0.064, 0.4883, 0.228], ["Ga", "2i", 0.0538, 0.8958, 0.0247], ["Ga", "2i", 0.1378, 0.1409, 0.7276], ["Ga", "2i", 0.1881, 0.0021, 0.5207], ["Ga", "2i", 0.1865, 0.9941, 0.8534], ["Ga", "2i", 0.192, 0.9943, 0.1791], ["Ga", "2i", 0.218, 0.7809, 0.4043], ["Ga", "2i", 0.2416, 0.2417, 0.079], ["Ga", "2i", 0.2461, 0.7504, 0.7522], ["Ga", "2i", 0.2532, 0.2565, 0.4234], ["Ga", "2i", 0.2485, 0.7582, 0.5825], ["Ga", "2i", 0.2469, 0.2451, 0.5898], ["Ga", "2i", 0.248, 0.2447, 0.2498], ["Ga", "2i", 0.2581, 0.2561, 0.9156], ["Ga", "2i", 0.2629, 0.7438, 0.2506], ["Ga", "2i", 0.2523, 0.7446, 0.9173], ["Ga", "2i", 0.2814, 0.7175, 0.0951], ["Ga", "2i", 0.3083, 0.4985, 0.3515], ["Ga", "2i", 0.317, 0.5182, 0.6754], ["Ga", "2i", 0.3178, 0.4921, 0.0225], ["Ga", "2i", 0.3211, 0.3618, 0.7821], ["Ga", "2i", 0.4258, 0.011, 0.396], ["Ga", "2i", 0.4419, 0.6057, 0.4792], ["Ga", "2i", 0.447, 0.9951, 0.0622], ["Ga", "2i", 0.464, 0.9859, 0.727], ["Ga", "2i", 0.4749, 0.4272, 0.1635]], "relaxed_in": "r²SCAN", "before_relaxation": {"source": "a calculated one from the Materials Project", "space_group": "P-1", "cell": {"a": 6.308, "b": 9.943, "c": 18.913, "alpha": 90.55, "beta": 91.04, "gamma": 90.43}, "sites": [["Mn", "2i", 0.0014, 0.3375, 0.3349], ["Mn", "2i", 0.0052, 0.6539, 0.0039], ["Mn", "2i", 0.0097, 0.3528, 0.6727], ["Mn", "2i", 0.4869, 0.1499, 0.8283], ["Mn", "2i", 0.4962, 0.8461, 0.4949], ["Mn", "2i", 0.4982, 0.159, 0.1646], ["Ga", "2i", 0.0128, 0.0742, 0.3396], ["Ga", "2i", 0.0247, 0.4951, 0.5634], ["Ga", "2i", 0.0462, 0.5055, 0.8968], ["Ga", "2i", 0.0504, 0.4898, 0.2284], ["Ga", "2i", 0.0524, 0.8939, 0.0238], ["Ga", "2i", 0.1364, 0.1404, 0.7272], ["Ga", "2i", 0.1876, 0.0032, 0.5186], ["Ga", "2i", 0.1878, 0.9927, 0.8512], ["Ga", "2i", 0.1915, 0.9955, 0.1768], ["Ga", "2i", 0.2079, 0.7858, 0.4057], ["Ga", "2i", 0.2327, 0.2393, 0.0806], ["Ga", "2i", 0.2407, 0.7493, 0.7543], ["Ga", "2i", 0.2491, 0.2593, 0.4255], ["Ga", "2i", 0.2515, 0.7561, 0.5831], ["Ga", "2i", 0.2545, 0.2436, 0.5929], ["Ga", "2i", 0.2555, 0.2467, 0.2522], ["Ga", "2i", 0.2606, 0.2565, 0.9148], ["Ga", "2i", 0.2636, 0.7462, 0.2522], ["Ga", "2i", 0.2647, 0.7444, 0.9212], ["Ga", "2i", 0.2779, 0.7133, 0.0985], ["Ga", "2i", 0.3083, 0.5009, 0.3478], ["Ga", "2i", 0.3152, 0.5158, 0.672], ["Ga", "2i", 0.3167, 0.4914, 0.0193], ["Ga", "2i", 0.3299, 0.3607, 0.7811], ["Ga", "2i", 0.4367, 0.0126, 0.396], ["Ga", "2i", 0.4444, 0.6067, 0.4784], ["Ga", "2i", 0.4539, 0.9928, 0.0622], ["Ga", "2i", 0.4697, 0.9868, 0.7277], ["Ga", "2i", 0.4749, 0.4255, 0.1631]]}}, "notes_on_the_results": {"notes": ["The relaxed crystal is itself among the listed phases, one from the Materials Project, and the Materials Project or the COD lists a sample in its space group."]}, "run_times": {"relaxation_and_ground_state": ["The learned potential PET-OMat, first guess at the structure, which DFT may not use (70 atoms): 17 s on 4 vCPUs (AMD EPYC).", "r²SCAN single point, with its SCF unconverged, 12 runs (70 atoms, spin-polarised): from 9.4 min (8 k-points) to 2.4 h (48 k-points, light settings) on 16 vCPUs (AMD EPYC), summing to 19 h.", "r²SCAN single point, with its SCF unconverged, 5 runs (140 atoms, 24 k-points, spin-polarised, light settings): 96 min to 4.9 h each on 32 vCPUs (AMD EPYC), summing to 15 h.", "r²SCAN single point, 6 runs (spin-polarised): from 23 min (70 atoms, 8 k-points) to 68 min (140 atoms, 24 k-points, light settings) on 32 vCPUs (AMD EPYC), summing to 4.3 h.", "r²SCAN single point, 8 runs (70 atoms, 48 k-points, spin-polarised, light settings): 5.5 to 7.5 min each on one H100 GPU, summing to 53 min.", "r²SCAN single point, 7 runs (70 atoms, 48 k-points, spin-polarised, light settings): 42 min to 3.8 h each on 16 vCPUs (AMD EPYC), summing to 12 h.", "r²SCAN relaxation (70 atoms, 32 k-points, spin-polarised, 8 steps): 7.0 min on 16 vCPUs (AMD EPYC).", "r²SCAN single point, 33 runs: from 85 s (70 atoms, 48 k-points, light settings) to 9.2 min (70 atoms, 48 k-points, spin-polarised, light settings) on 16 vCPUs (AMD EPYC), summing to 2.6 h.", "r²SCAN single point, out of memory, 5 runs (spin-polarised, light settings): from 2 s (70 atoms, 48 k-points) to 3 s (140 atoms, 24 k-points) on 32 vCPUs (Intel Xeon), summing to 13 s.", "r²SCAN single point, 7 runs (spin-polarised): from 3.3 min (140 atoms, 24 k-points, light settings) to 14 min (70 atoms, 48 k-points, light settings) on 16 vCPUs, summing to 45 min.", "r²SCAN single point, 2 runs (140 atoms, 24 k-points, spin-polarised, light settings): 11 to 12 s each on one H100 GPU.", "r²SCAN relaxation (70 atoms, 32 k-points, spin-polarised, 7 steps): 9.7 min on 16 vCPUs (AMD EPYC).", "r²SCAN relaxation, 2 runs (70 atoms, spin-polarised): 19 s (32 k-points, 7 steps) and 22 s (30 k-points, 8 steps) on one H100 GPU.", "r²SCAN single point with band energies (70 atoms, 80 k-points, bands at 148 k-points, spin-polarised): 23 min on 16 vCPUs (AMD EPYC).", "Together these used 1174 vCPU-hours and 54 min of an H100."]}}